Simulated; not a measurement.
{"formula": "CeEuAl3O7", "space_group": "Cmm2", "property": "orbital make-up of the electronic states", "method": {"name": "r²SCAN+U (U = 1 eV on Ce), with Löwdin's projections of the states", "program": "dft", "known_error": "We haven't tested it with a U on an f shell, and without a U another choice of orbitals often changes a share by 10 to 60% of itself, and typically moves a centre by 0.1 eV, or by 0.3 for an early metal's d and 0.7 for a metal's p."}, "notes": ["The DFT code projects the states on free atoms' orbitals, made orthogonal by Löwdin's method, and our own script averages over energy, so counts and shares are approximate.", "A shell's centre is the mean energy of the middle 80% of its filled states, over all its element's atoms, and its marks are the means around their 10% and 90% points. Its count includes its share of the bonds, so a formally empty shell has one too.", "What a shell has below the lowest energy that is counted, as in the 2s bands of N, O and F, is left out, so its count can be short.", "Energies are from the valence-band top, and states are counted down to −12 eV. A shell may have gaps between its marks, so its centre is a mean and needn't be a level. Weight in a distant band can pull a mark far out, and the centre too.", "The U lowers the filled states of the shell that it acts on and raises the empty ones, so these figures depend on its size.", "The shares of the highest filled and the lowest empty state are means over any states that are degenerate with them. Those within 0.3 eV can differ, since a flatter band nearby can outweigh that state.", "The rest of the states lies in shells that aren't named, such as most elements' outer s, or in no orbital, as between the atoms. Most metals' empty p shells aren't projected on, so their neighbours' counts and shares take in part of that weight.", "The d shells of Ce and Eu are wide enough to take in part of the neighbours' states, so their weight in the filled states can be too high.", "These states are calculated without spin–orbit coupling, which would split Ce 4f and Eu 4f.", "The remaining notes are on the crystal's structure and ground state.", "r²SCAN can make the volume of a compound of divalent Eu 5% too small.", "r²SCAN puts europium's filled 4f states too high, so the real gap may be much wider than r²SCAN's.", "r²SCAN+U can choose the wrong magnetic order, or give one to a crystal that really has none."], "caution": "The crystal's structure or ground state is in some doubt; see the notes after the results.", "structure": {"cell": {"a": 11.076, "b": 11.157, "c": 5.209}, "sites": [["Ce", "4e", 0, 0.164, 0], ["Eu", "4d", 0.339, 0, 0.0186], ["Al", "4c", 0.25, 0.25, 0.5095], ["Al", "4d", 0.1431, 0, 0.4713], ["Al", "4e", 0, 0.3564, 0.5471], ["O", "2a", 0, 0, 0.3269], ["O", "2b", 0, 0.5, 0.6729], ["O", "4d", 0.134, 0, 0.8044], ["O", "4e", 0, 0.3504, 0.215], ["O", "8f", 0.1237, 0.2859, 0.7016], ["O", "8f", 0.2091, 0.1257, 0.3216]], "relaxed_in": "r²SCAN+U (U = 1 eV on Ce)", "starting_structure": "a guess, made by putting other elements into another crystal's structure, and relaxing or resizing it with learned potentials"}, "values": {"filled_shells": {"Ce 5d": {"electrons_per_atom": 1.1, "centre_eV": -6.64, "lower_mark_eV": -8.5, "upper_mark_eV": -5.3}, "Ce 4f": {"electrons_per_atom": 1.2, "centre_eV": -1.97, "lower_mark_eV": -5.0, "upper_mark_eV": -1.6}, "Eu 5d": {"electrons_per_atom": 0.8, "centre_eV": -6.35, "lower_mark_eV": -8.4, "upper_mark_eV": -4.9}, "Eu 4f": {"electrons_per_atom": 6.9, "centre_eV": -0.08, "lower_mark_eV": -0.2, "upper_mark_eV": 0.0}, "Al 3p": {"electrons_per_atom": 0.7, "centre_eV": -7.41, "lower_mark_eV": -8.7, "upper_mark_eV": -6.0}, "O 2p": {"electrons_per_atom": 5.1, "centre_eV": -6.39, "lower_mark_eV": -8.5, "upper_mark_eV": -5.0}}, "shares_within_0.3_eV_of_the_valence_band_top_percent": {"Eu 4f": 98, "Ce 4f": 1, "O 2p": 1}, "shares_within_0.3_eV_of_the_conduction_band_bottom_percent": {"Ce 4f": 94, "O 2p": 1, "Ce 5d": 1, "Eu 4f": 1, "the rest": 1}, "shares_of_the_highest_filled_state_percent": {"Eu 4f": 98, "O 2p": 1}, "shares_of_the_lowest_empty_state_percent": {"Ce 4f": 93, "Eu 4f": 4, "Ce 5d": 1, "Al 3p": 1, "O 2p": 1, "the rest": 1}, "other_spins_edge_below_the_valence_band_top_eV": 4.67, "other_spins_edge_above_the_conduction_band_bottom_eV": 0.28, "top_and_bottom_have_opposite_spins": false}, "ground_state": {"method": "r²SCAN+U", "program": "dft", "energy_above_hull_meV_per_atom": 0, "magnetic_order": "ferromagnetic", "kind_of_order_is_decided_in_this_method": false}, "notes_on_the_results": {"notes": ["The remaining notes are on the crystal's structure and ground state.", "The magnetic order is undecided, since the lowest states are too close to rank with confidence.", "The electrons with a U may settle in several states, and this is the lowest that a search found in this cell."]}, "run_times": {"this_property": ["r²SCAN+U single point with density of states (24 atoms, 96 k-points, 539-point k-mesh for the density of states, spin-polarised): 6.1 min on 16 vCPUs (Intel Xeon)."]}}